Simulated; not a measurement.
{"material": "amorphous Si₇₇La₂₃ oxynitride with 61% N", "family": "silicate glasses and oxynitrides", "design": {"base": "Si", "second": "La", "second_percent": 23, "third": null, "third_percent": 0, "fourth": null, "fourth_percent": 0, "nitrogen": 61}, "nominal_atomic_percent": {"La": 9.41, "N": 36.05, "O": 23.05, "Si": 31.5}, "method": "One cell of this glass, which learned potentials quenched from the melt and DFT then relaxed. One cell's values scatter about the glass's. Springs kept the hot anions from pairing. So fast a quench leaves more disorder than a real glass has, and the composition may really crystallise or unmix. VASP then calculated the cells in r²SCAN+rVV10 at one k-point, without spin. A cell counts as relaxed if no force is over 0.15 eV/Å. A learned potential proposes how the ions follow a strain or a field, and directions in which it slides are pinned. That can leave one cell's modulus a fifth too high. The moduli are Voigt's averages, an upper bound. Neighbours are counted within 1.32 times the cation's usual distance to its three nearest anions, and their means are over the cations. The mean bond length averages each kind of bond's median. The formation energy is from the elements' crystals and molecules, whose runs had their own cutoff and k-meshes, with no correction. The electrons' responses are plain r²SCAN's. The spectrum is of independent electrons on a finer mesh, with the empty bands raised by HSE06's shift. Tauc's line is fitted where α is 30,000 to 200,000 per cm, and no gap is given where it ends well below the cells' lowest transitions. The index is at 633 nm, from ε∞ in a finite field, with that spectrum's dispersion.", "check_against_measurements": {"summary": "Against measurements on dense films and bulk glasses of oxides and oxynitrides, this method's mean error, and its root-mean-square error in a change, were: density 1% low and 5% (45 cases); Young's modulus 18% low and 21% (29 cases); index 1% high and 3% (34 cases); dielectric constant κ 3% low and 37% (76 cases); Tauc gap 13% low and 23% (31 cases, and 1 with no value). Over amorphous materials of all sorts, they were 1% high and 2% for 50 bond lengths, and 1% high and 13% for 53 coordination numbers. No formation energy or thermal conductivity was compared.", "properties": {"density": {"bar": "met", "least_change_taken_as_resolved": "12%"}, "Young's modulus": {"bar": "missed, with an error in a change of 21% (23% among films), against a bar of 11% and 64% for predicting no change", "least_change_taken_as_resolved": "26%"}, "refractive index": {"bar": "missed, with an error in a change of 4.1% among films, against a bar of 3.5% and 19% for predicting no change", "least_change_taken_as_resolved": "7%"}, "dielectric constant κ": {"bar": "missed, with an error in a change of 37% (45% among films), against a bar of 15% and 90% for predicting no change", "least_change_taken_as_resolved": "45%"}, "Tauc gap": {"bar": "missed, with an error in a change of 23%, against a bar of 9% and 39% for predicting no change", "least_change_taken_as_resolved": "26%"}, "mean bond length": {"bar": "missed, with an error in a change of 2.7% among films, against a bar of 2% and 22% for predicting no change", "least_change_taken_as_resolved": "4%"}, "mean coordination number": {"bar": "missed, with an error in a change of 13% (15% among films), against a bar of 10% and 69% for predicting no change", "least_change_taken_as_resolved": "17%"}}}, "atoms_in_the_cell": {"La": 10, "N": 36, "O": 23, "Si": 31}, "density_g_per_cm3": 3.92, "youngs_modulus_gpa": 108.833, "mean_coordination": 4.634, "mean_bond_length_angstrom": 2.011, "formation_energy_ev_per_atom": -1.981, "bulk_modulus_gpa": 101.602, "shear_modulus_gpa": 41.179, "failures": [], "structure_from_the_learned_potential": {"cubic_cell_side_angstrom": 10.999, "positions_angstrom": {"La": [[10.151, 9.098, 5.52], [4.725, 6.944, 0.375], [3.742, 2.496, 8.639], [6.919, 9.529, 8.78], [4.085, 9.871, 2.992], [2.934, 10.141, 9.882], [8.655, 6.945, 1.134], [10.443, 3.41, 2.0], [7.619, 2.233, 9.86], [1.914, 1.74, 4.795]], "N": [[7.377, 4.913, 0.237], [7.084, 2.433, 1.538], [5.255, 4.242, 1.985], [1.49, 8.214, 9.879], [8.482, 4.278, 5.612], [8.051, 9.875, 0.136], [5.398, 5.616, 9.343], [2.044, 3.52, 6.984], [3.379, 0.379, 7.856], [3.399, 8.664, 6.307], [4.149, 1.487, 1.906], [10.763, 2.664, 5.503], [3.783, 3.119, 4.197], [1.161, 1.415, 2.112], [2.376, 8.785, 1.508], [9.434, 0.942, 1.622], [3.201, 6.325, 7.782], [2.287, 6.095, 0.458], [7.757, 6.851, 4.735], [0.21, 10.008, 3.222], [9.417, 0.607, 9.514], [2.167, 6.052, 5.6], [5.89, 7.313, 6.966], [8.189, 4.492, 8.783], [6.137, 6.664, 2.414], [8.257, 4.677, 2.793], [5.45, 8.467, 4.328], [8.815, 6.553, 7.247], [10.408, 4.285, 7.808], [0.801, 8.112, 7.1], [5.938, 4.821, 4.508], [6.655, 0.179, 2.318], [7.678, 7.159, 9.754], [2.664, 3.521, 1.595], [7.861, 8.682, 2.625], [3.421, 5.908, 3.038]], "O": [[8.282, 1.93, 6.599], [6.092, 2.865, 8.159], [4.392, 4.266, 6.578], [1.07, 5.236, 2.935], [0.738, 10.347, 8.763], [1.272, 7.707, 3.84], [0.41, 1.822, 8.063], [10.938, 10.387, 0.509], [3.354, 10.998, 5.053], [9.847, 8.561, 8.885], [10.184, 3.657, 10.734], [0.131, 7.666, 1.408], [10.167, 10.841, 6.826], [7.983, 8.909, 6.554], [2.569, 1.443, 10.61], [4.673, 8.222, 9.224], [5.518, 9.206, 1.083], [5.373, 10.014, 6.553], [10.134, 6.131, 9.763], [6.806, 0.573, 8.012], [8.592, 1.953, 3.91], [5.636, 1.055, 10.661], [5.838, 2.193, 5.694]], "Si": [[0.963, 8.665, 2.517], [3.744, 10.412, 6.553], [2.372, 5.167, 1.802], [7.659, 5.144, 4.365], [9.079, 2.636, 5.367], [0.398, 3.127, 7.071], [9.415, 10.854, 0.026], [1.992, 6.239, 3.971], [7.556, 7.358, 6.379], [7.068, 9.678, 1.507], [2.502, 1.867, 1.148], [5.756, 1.274, 1.248], [2.894, 4.962, 6.721], [6.786, 7.764, 3.557], [1.541, 7.605, 0.407], [6.702, 1.847, 7.042], [4.086, 3.121, 2.553], [5.032, 3.564, 5.246], [7.99, 1.304, 2.508], [9.871, 4.539, 9.429], [6.988, 4.169, 1.673], [10.58, 0.438, 8.276], [9.11, 7.118, 8.877], [8.892, 4.847, 7.178], [5.121, 5.536, 3.14], [5.089, 8.483, 5.955], [0.496, 8.697, 8.645], [0.006, 0.152, 1.989], [4.789, 6.8, 8.299], [7.037, 5.52, 9.701], [2.294, 7.431, 6.74]]}}, "structure_relaxed_by_dft": {"cubic_cell_side_angstrom": 10.988, "positions_angstrom": {"La": [[10.143, 9.062, 5.502], [4.718, 6.913, 0.385], [3.735, 2.512, 8.637], [6.901, 9.509, 8.775], [4.095, 9.867, 2.995], [2.932, 10.138, 9.885], [8.638, 6.954, 1.115], [10.406, 3.421, 2.005], [7.619, 2.216, 9.857], [1.91, 1.754, 4.783]], "N": [[7.363, 4.891, 0.23], [7.063, 2.425, 1.539], [5.251, 4.245, 1.992], [1.509, 8.209, 9.859], [8.491, 4.28, 5.601], [8.038, 9.861, 0.121], [5.387, 5.603, 9.33], [2.051, 3.513, 6.966], [3.377, 0.39, 7.855], [3.4, 8.662, 6.311], [4.133, 1.474, 1.906], [10.755, 2.668, 5.489], [3.795, 3.125, 4.202], [1.145, 1.411, 2.122], [2.382, 8.764, 1.495], [9.41, 0.924, 1.615], [3.202, 6.326, 7.771], [2.27, 6.066, 0.445], [7.762, 6.851, 4.729], [0.193, 9.986, 3.203], [9.411, 0.611, 9.49], [2.154, 6.04, 5.598], [5.89, 7.32, 6.967], [8.185, 4.491, 8.771], [6.131, 6.667, 2.42], [8.243, 4.668, 2.789], [5.46, 8.478, 4.328], [8.81, 6.554, 7.242], [10.409, 4.285, 7.798], [0.793, 8.103, 7.087], [5.94, 4.827, 4.514], [6.641, 0.166, 2.315], [7.669, 7.141, 9.75], [2.669, 3.515, 1.607], [7.865, 8.676, 2.618], [3.411, 5.92, 3.031]], "O": [[8.28, 1.95, 6.614], [6.083, 2.87, 8.161], [4.398, 4.264, 6.588], [1.056, 5.221, 2.946], [0.738, 10.339, 8.754], [1.258, 7.7, 3.836], [0.413, 1.823, 8.042], [10.937, 10.375, 0.491], [3.325, 10.983, 5.042], [9.842, 8.553, 8.9], [10.154, 3.63, 10.721], [0.127, 7.647, 1.397], [10.178, 10.828, 6.792], [7.976, 8.912, 6.541], [2.551, 1.453, 10.602], [4.677, 8.218, 9.232], [5.516, 9.179, 1.065], [5.367, 10.03, 6.537], [10.132, 6.119, 9.759], [6.803, 0.576, 8.018], [8.57, 1.934, 3.918], [5.615, 1.046, 10.644], [5.846, 2.195, 5.691]], "Si": [[0.965, 8.657, 2.506], [3.732, 10.41, 6.551], [2.361, 5.154, 1.802], [7.659, 5.144, 4.36], [9.073, 2.635, 5.363], [0.404, 3.129, 7.054], [9.408, 10.832, 0.004], [1.986, 6.233, 3.972], [7.555, 7.355, 6.374], [7.065, 9.668, 1.499], [2.484, 1.869, 1.159], [5.738, 1.261, 1.246], [2.896, 4.96, 6.72], [6.789, 7.767, 3.557], [1.542, 7.585, 0.392], [6.697, 1.847, 7.046], [4.092, 3.111, 2.558], [5.038, 3.57, 5.249], [7.972, 1.295, 2.504], [9.865, 4.524, 9.416], [6.98, 4.16, 1.668], [10.573, 0.438, 8.255], [9.104, 7.109, 8.875], [8.89, 4.844, 7.173], [5.114, 5.539, 3.15], [5.091, 8.489, 5.954], [0.5, 8.691, 8.634], [10.982, 0.15, 1.977], [4.788, 6.797, 8.294], [7.026, 5.502, 9.687], [2.291, 7.428, 6.736]]}}, "run_times": ["melt and quench on the learned potential PET-MAD-S 1.6 (with VASP's single points, to correct its pressure), 6 runs (98 to 100 atoms): 3,878 to 4,381 s each on 4 vCPUs (Intel Xeon).", "r²SCAN+rVV10 relaxation in VASP, 6 runs (98 to 100 atoms): 335 to 613 s each on 16 vCPUs (AMD EPYC, Intel Xeon).", "r²SCAN response to a field in VASP, 4 runs (98 to 100 atoms): 2,148 to 2,619 s each on 16 vCPUs (AMD EPYC).", "r²SCAN+rVV10 force constants in VASP, 4 runs (98 to 100 atoms): 523 to 954 s each on 16 vCPUs (AMD EPYC).", "r²SCAN+rVV10 elastic constants in VASP, 6 runs (98 to 100 atoms): 853 to 1,422 s each on 16 vCPUs (AMD EPYC, Intel Xeon).", "HSE06 levels in VASP, 4 runs (98 to 100 atoms): 208 to 302 s each on 16 vCPUs (AMD EPYC, Intel Xeon).", "r²SCAN optical spectrum in VASP, 4 runs (98 to 100 atoms): 450 to 960 s each on 16 vCPUs (AMD EPYC, Intel Xeon)."]}